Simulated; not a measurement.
{"formula": "SrFeIrAs2", "space_group": "I-4m2", "property": "orbital make-up of the electronic states", "method": {"name": "r²SCAN, with Löwdin's projections of the states", "program": "our DFT code", "known_error": "In our tests on 61 crystals, our DFT code and VASP agreed within 0.05 eV on a centre and 1 point on a share nine times in ten, but another choice of orbitals often changes a share by 10 to 60% of itself, and typically moves a centre by 0.1 eV, or by 0.3 for an early metal's d and 0.7 for a metal's p."}, "notes": ["Our DFT code projects the states on free atoms' orbitals, made orthogonal by Löwdin's method, and our own script averages over energy, so counts and shares are approximate.", "A shell's centre is the mean energy of the middle 80% of its filled states, over all its element's atoms, and its marks are the means around their 10% and 90% points. Its count includes its share of the bonds, so a formally empty shell has one too.", "Energies are from the Fermi level, and states are counted down to −12 eV, or −17 for As 4s and As 4p. A shell may have gaps between its marks, so its centre is a mean and needn't be a level. Weight in a distant band can pull a mark far out, and the centre too.", "Densities of states are of both spins, and are converged to about 5%, except beside narrow peaks and in dips. Those at the Fermi level are averaged over about 0.1 eV, so beside a steep edge they take in its tail.", "The rest of the states lies in shells that aren't named, such as most elements' outer s, or in no orbital, as between the atoms. Most metals' empty p shells aren't projected on, so their neighbours' counts and shares take in part of that weight.", "The empty d shell of Sr is projected on for the shares, and not for the counts.", "The d shell of Sr is wide enough to take in part of the neighbours' states, so its weight at the Fermi level can be too high.", "These states are calculated without spin–orbit coupling, which would split Ir 5d.", "The remaining notes are on the crystal's structure and ground state.", "r²SCAN puts the magnetic metals Cr, Fe and Co too low in energy beside many of their compounds, so one that has been made can seem unstable, most of all where that element is among its competing phases.", "r²SCAN can give a metal moments that are too large, or that the real one lacks, and can choose the wrong order."], "structure": {"cell": {"a": 4.028, "c": 12.27}, "sites": [["Sr", "2a", 0, 0, 0], ["Fe", "2c", 0, 0.5, 0.25], ["Ir", "2d", 0, 0.5, 0.75], ["As", "4e", 0, 0, 0.3631]], "relaxed_in": "r²SCAN", "starting_structure": "a calculated one from the Open Quantum Materials Database"}, "values": {"filled_shells": {"Fe 3d": {"electrons_per_atom": 6.7, "centre_eV": -3.15, "lower_mark_eV": -5.1, "upper_mark_eV": -0.9}, "Ir 5d": {"electrons_per_atom": 8.1, "centre_eV": -3.39, "lower_mark_eV": -5.6, "upper_mark_eV": -1.0}, "As 4s": {"electrons_per_atom": 1.7, "centre_eV": -12.02, "lower_mark_eV": -12.9, "upper_mark_eV": -6.6}, "As 4p": {"electrons_per_atom": 4.0, "centre_eV": -4.29, "lower_mark_eV": -6.3, "upper_mark_eV": -1.3}}, "states_at_the_fermi_level_per_eV_per_atom": 0.63, "mean_states_per_eV_per_atom_in_ranges_from_the_fermi_level": {"−1.5 to 0 eV": 0.57, "−0.3 to 0 eV": 0.54, "0 to 0.3 eV": 0.88, "0 to 1.5 eV": 0.74}, "shares_at_the_fermi_level_percent": {"Fe 3d": 35, "Ir 5d": 26, "As 4p": 19, "Sr 4d": 10, "As 4s": 1, "the rest": 8}, "states_at_the_fermi_level_per_eV_per_atom_of_its_element": {"Sr 4d": 0.32, "Fe 3d": 1.11, "Ir 5d": 0.83, "As 4s": 0.023, "As 4p": 0.3}}, "ground_state": {"method": "r²SCAN", "program": "our DFT code", "energy_above_hull_meV_per_atom": 108, "magnetic_order": "antiferromagnetic"}, "notes_on_the_results": {"notes": ["Within 1.5 eV of the Fermi level the density of states, per eV and atom and averaged over about 0.1 eV, is highest (1.04) at −1.10 eV. It stays above half of that from −2.63 to −0.83 eV, which reaches beyond those 1.5 eV. Within 1.5 eV of the Fermi level it is lowest (0.15) at −0.45 eV."]}, "run_times": {"this_property": ["Our DFT code, r²SCAN single point with density of states, 2 runs (10 atoms, 294 k-points, 2,028-point k-mesh for the density of states, spin-polarised): 2.3 to 2.8 min each on 16 vCPUs (AMD EPYC).", "Of these, the runs added for the analysis of the shells (methods run: r²SCAN) used 37 vCPU-minutes.", "Of these, the runs added for the analysis of the Fermi level (methods run: r²SCAN) used 44 vCPU-minutes.", "A calculation may also rest on runs that weren't added for it."]}}